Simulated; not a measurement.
{"formula": "Tl2AgPu3O12", "space_group": "C2/m", "property": "relaxed structure and formation energy", "method": {"name": "r²SCAN", "program": "dft", "known_error": "On compounds of Pa to Cm in our tests, with or without rVV10, it missed over 50 measured formation enthalpies by 0.07 to 0.08 eV per atom and 147 volumes by 2.2% on average."}, "notes": ["A learned potential took the relaxation's first steps, and DFT finished it. No distortion of lower symmetry was looked for, except any that an order of spins or orbitals brings, so the crystal may be unstable against one.", "The values with spin–orbit coupling rest on a further run, with no atom moved and the spins started along c. All the others leave it out. With Pa to Cm we haven't tested the coupling's effect on the formation energy against measurement, and it can differ much between functionals and between programs.", "The hull is built from a list of measured and predicted phases of these elements, in the same method. Most of those were relaxed by a learned potential and then loosely by DFT, which in a few left the potential's cell as it was.", "In our tests the cohesive energies of 22 transition metals missed by 0.4 eV per atom on average, and a compound carries its elements' errors in proportion.", "In our tests the cohesive energies of Th to Cm missed by up to 1 eV per atom.", "Without spin–orbit coupling, which lowers free atoms of Tl, Pb, Bi and Po, the cohesive energy is too high.", "The density takes Pu's mass number as 244.", "A label such as Pu1 counts that element's sites, in the structure's order.", "The formation energy is relative to hcp Tl, fcc Ag, distorted δ-Pu (not its usual form, antiferromagnetic in r²SCAN, unlike the real metal) and O₂ molecules.", "Our list of phases has no other structure of this formula, so none was compared.", "A partly filled 5f shell has several states in r²SCAN, and a calculation can end in one that is up to 0.1 eV per atom above the lowest, with another gap and another ranking of the magnetic orders. An order of the 5f electrons can distort a crystal far more here than it really does: in our tests it strained a cubic one by 3.5%.", "The moments on plutonium are the spins alone, without the orbital moment, which opposes the spin and is usually as large or larger. The real moments on plutonium, and their order, may be quite different, or they may vanish.", "Plutonium has no stable isotope, so this crystal is radioactive.", "With spin–orbit coupling a gap in r²SCAN is usually too narrow, so it needn't be nearer the real one than the gap without.", "r²SCAN can choose the wrong magnetic order, or give one to a crystal that really has none."], "caution": "Some of these results are doubtful; see the notes after them.", "structure": {"cell": {"a": 12.101, "b": 7.864, "c": 7.055, "beta": 116.33}, "sites": [["Tl", "4i", 0.3607, 0, 0.559], ["Ag", "2a", 0, 0, 0], ["Pu", "2c", 0, 0, 0.5], ["Pu", "4e", 0.25, 0.25, 0], ["O", "4i", 0.0937, 0, 0.3528], ["O", "4i", 0.2503, 0, 0.1092], ["O", "8j", 0.1114, 0.1921, 0.6928], ["O", "8j", 0.1358, 0.3033, 0.0854]], "relaxed_in": "r²SCAN", "before_relaxation": {"source": "a calculated one from the Alexandria database", "space_group": "R-3m", "cell": {"a": 8.02, "c": 17.358}, "sites": [["Tl", "6c", 0, 0, 0.3746], ["Ag", "3a", 0, 0, 0], ["Pu", "9d", 0.5, 0, 0.5], ["O", "18h", 0.1268, 0.8732, 0.1702], ["O", "18h", 0.1623, 0.8377, 0.9405]]}}, "values": {"formation_energy_eV_per_atom": -1.917, "energy_above_hull_meV_per_atom": 111, "cohesive_energy_eV_per_atom": 4.74, "band_gap_eV": 0.71, "gap_is_direct": false, "least_direct_gap_eV": 0.78, "density_g_per_cm3": 7.95, "volume_Å3_per_atom": 16.71, "magnetic_order": "ferrimagnetic", "kind_of_order_is_decided_in_this_method": false, "net_moment_μB_per_formula_unit": 1.0, "formation_energy_with_spin_orbit_eV_per_atom": -1.981, "band_gap_with_spin_orbit_eV": 0.55, "dimensions_of_bonding": 3, "is_polar": false, "nearest_neighbours_Å": {"Pu–O": 1.79, "Ag–O": 2.23, "Tl–O": 2.84}, "neighbours": {"Tl": "6 O at 2.84 to 3.11 Å [2 more O at 3.66 Å]", "Ag": "8 O (2 at 2.23, 2 at 2.77 and 4 at 2.81 Å, the nearest two 180° apart) [distorted AgO₈ hexagonal bipyramid]", "Pu1 and Pu2": "6 O (2 at 1.79 to 1.85 and 4 at 2.08 to 2.12 Å, the nearest two 180° apart) [PuO₆ octahedron, uneven bonds, angles 87 to 93°]", "O1": "1 Pu at 1.85 Å, 1 Ag at 2.23 Å and 1 Tl at 2.90 Å", "O2": "2 Pu at 2.11 Å (137° apart), 1 Ag at 2.77 Å and 1 Tl at 2.84 Å", "O3": "2 Pu at 2.08 and 2.12 Å (145° apart) and 1 Tl at 3.11 Å", "O4": "1 Pu at 1.79 Å, 1 Ag at 2.81 Å and 1 Tl at 2.93 Å"}, "shortest_distances_of_other_pairs_Å": {"Ag–Pu": 3.53, "Tl–Tl": 3.81, "Pu–Pu": 3.93}, "lowest_mixture_of_other_formulas": [{"formula": "PuO2", "space_group": "Fm-3m", "share_of_atoms": 0.5, "formation_energy_eV_per_atom": -3.581, "structure_is_from": "the Materials Project"}, {"formula": "Tl2O3", "space_group": "Ia-3", "share_of_atoms": 0.278, "formation_energy_eV_per_atom": -0.783, "structure_is_from": "the Materials Project"}, {"formula": "O2", "space_group": "C2/m", "share_of_atoms": 0.111, "formation_energy_eV_per_atom": -0.028, "structure_is_from": "the Materials Project"}, {"formula": "AgO", "space_group": "P2_1/c", "share_of_atoms": 0.111, "formation_energy_eV_per_atom": -0.156, "structure_is_from": "the Materials Project"}], "energy_above_that_mixture_meV_per_atom": 111}, "notes_on_the_results": {"notes": ["The crystal's relaxation began in space group R-3m with 18 atoms in the primitive cell, and didn't keep that symmetry.", "Through its 6 O, Tl shares edges with 1 Ag and 2 Pu, and corners with 2 Ag and 5 Pu. Through its 8 O, Ag shares edges with 2 Tl and 4 Pu, and corners with 4 Tl and 2 Pu. Through its 6 O, Pu1 shares corners with 6 Tl, 2 Ag and 4 Pu (Pu–O–Pu 145°). Through its 6 O, Pu2 shares edges with 2 Tl and 2 Ag, and corners with 2 Tl and 4 Pu (Pu–O–Pu 137 to 145°).", "The magnetic order is undecided, since the lowest states are too close to rank with confidence.", "The band gap runs from the top of the valence bands at the zone-boundary point k = (1, 0, 0) in the minority spin to the bottom of the conduction bands at Γ in the other. The least direct gap within one spin lies at the zone-boundary point k = (1, 0, −0.5). r²SCAN puts the filled 5f levels of plutonium too high and the empty ones too low, so the real gap may be much wider than r²SCAN's, as it was by 1.5 to 2 eV in our tests of three dioxides. Here k is in the reciprocal axes of the conventional cell.", "Spin–orbit coupling changes the gap by at most a third, and on average narrows the direct gaps by under a third of the least one, so the bands are taken not to be inverted by it."]}, "run_times": {"relaxation_and_ground_state": ["The learned potential PET-OMat, first guess at the structure, which DFT may not use (18 atoms): 11 s on 4 vCPUs (Intel Xeon).", "r²SCAN single point, 7 runs (18 atoms): from 24 s (4×4×4 k-mesh, light settings) to 85 s (98 k-points, spin-polarised, light settings) on 4 vCPUs (Intel Xeon), summing to 7.8 min.", "r²SCAN single point, 34 runs (spin-polarised): from 17 s (18 atoms, 4×4×4 k-mesh, light settings) to 6.0 min (36 atoms, 40 k-points, light settings) on 16 vCPUs, summing to 42 min.", "r²SCAN relaxation, 10 runs (spin-polarised): from 30 s (18 atoms, 4×4×4 k-mesh, 2 steps) to 9.1 min (36 atoms, 98 k-points, 6 steps) on 16 vCPUs (Intel Xeon), summing to 38 min.", "r²SCAN relaxation, unconverged (36 atoms, 32 k-points, spin-polarised, 30 steps): 14 min on 16 vCPUs (Intel Xeon).", "r²SCAN single point with band energies, 3 runs (18 atoms, spin-polarised): from 41 s (120 k-points, bands at 26 k-points) to 1.9 min (120 k-points, bands at 146 k-points) on 16 vCPUs (Intel Xeon), summing to 3.2 min.", "r²SCAN+SOC single point with band energies, 2 runs (18 atoms, 48 k-points): 3.3 min (bands at 15 k-points) and 20 min (with a search for the band edges over many further k-points) on 16 vCPUs (Intel Xeon).", "Together these used 33 vCPU-hours."]}}